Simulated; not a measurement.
{"material": "amorphous SiO₂/largely crystalline HfO₂ with an oxide layer of 75% Eu and 25% U", "family": "dipole layers between amorphous silica and largely crystalline hafnia", "design": {"dopant": "Eu", "codopant": "U", "share": 25}, "added_cations_1e14_per_cm2": {"Eu": 5.44, "U": 1.81}, "method": "Learned potentials made this structure. NEP89 quenched the two films, and PET-MAD relaxed them, and then, with every mass set to 25 u, melted the middle of the stack at 5000 K, held it at 3200 K for 4.5 ps, cooled it to 1400 K in 9 ps and then to 100 K, and relaxed it. r²SCAN in VASP at 420 eV (PAW, Γ point, dipole correction) then relaxed it for up to 12 steps, towards 0.12 eV/Å. Atoms tagged 0 stayed where the potentials put them, and those tagged 2 moved as one body. A threshold shift is the vacuum step of a blank, which is the same stack with a layer of HfO₂, less this stack's. The learned potential is poor for open 4f shells, so it melted Y in place of Eu, and only the DFT relaxation tells the two apart. There Eu is trivalent, with its 4f electrons held in the core, so their levels are left out of the gap. Our DFT code has no PAW file of Eu, Gd or Yb with 4f in the core, so VASP calculated these cells. The undoped ones are our DFT code's.", "check_against_measurements": "This method missed its check: for six elements, differences between mean shifts were 0.32 V off, where 0.25 was allowed and predicting no change gives 0.44. That supports a large change's direction, and not its size. The other quantities are unchecked. No measured shift was compared for Eu. No measured shift was compared for U.", "limits": "There is no silicon channel, gate metal or fixed charge, and the layer was put at the interface by hand. The potentials have no explicit long-range electrostatics. PET-MAD's energies favour large dipoles more than r²SCAN's do, so it probably exaggerates differences between layers. The slab's free faces can set its gap. The melt's height is fixed by an assumed volume for each oxide, which the added thickness mostly repeats.", "note": "This is one small glass. Its step scatters from glass to glass by 0.6 to 1.2 V, depending on the layer, so only the mean of many is a prediction. A state's shares are of its weight inside VASP's PAW spheres, and another division would give other shares.", "zero_of_the_shifts": "The blank only adds HfO₂ to HfO₂, which should shift nothing, yet its vacuum step lies 0.26 ± 0.05 V from that of the stack with no layer, for an unknown cause. So the zero of these shifts is unsure by about that much, and those from the blank were mostly more negative than the measured ones.", "threshold_shift_of_all_cells_V": {"mean": -0.337, "standard_error": 0.071, "cells": 123, "mean_from_the_stack_with_no_layer": -0.099}, "r2SCAN": {"vacuum_step_hafnia_less_silica_eV": -2.215, "slab_gap_eV": 1.827, "highest_filled_state_shares": {"O": 0.88, "Si": 0.0, "Hf": 0.0, "Eu": 0.1, "U": 0.01}, "lowest_empty_state_shares": {"O": 0.02, "Si": 0.0, "Hf": 0.0, "Eu": 0.0, "U": 0.97}, "threshold_shift_V": 1.247, "largest_force_left_eV_per_angstrom": 0.202, "dopants": {"Eu": {"effective_coordination_number": 4.89, "oxygen_bond_angstrom": 2.276, "share_of_its_oxygens_on_Si": 0.38, "share_of_its_oxygens_on_Hf": 0.33}, "U": {"effective_coordination_number": 4.49, "oxygen_bond_angstrom": 2.024, "share_of_its_oxygens_on_Si": 0.3, "share_of_its_oxygens_on_Hf": 0.4}}, "Si_O_Si_bridges": 42, "oxygens_on_one_Si": 12, "O_O_bonds": 0}, "structure_from_the_learned_potentials": {"cell_angstrom": [10.5, 10.5, 30.0], "elements": "O O O Si O O Si O O Si Si Si O O Si Si O Si O Si O Si Si Si O O Si O Si O O O Si Si O O Si O O Si O O Si O O O O O O O O O O Si O Si Si O O Si O O O O O O O O Si O O O O Hf Hf O O O O O O O O Hf Hf O O Hf O O O Hf O O O O Hf Hf O O O O Hf O Hf O O O Hf O Hf Hf O O O O O Hf Hf Hf O O O Hf Hf O O Hf O Hf O O O Hf O Hf O O O O Hf O Hf O O O O O O Eu U O O O O Eu Eu U O O O Eu O Eu Eu O O", "tags": "01101111001111000100001000001101110101111011110100001100111001111000101021211221222121121211111111222211122221221211122112212211122222112112221111111111111111111111111", "positions_angstrom": [[9.99, 1.163, 5.588], [6.792, 1.195, 11.004], [2.969, 7.454, 18.272], [6.334, 0.602, 7.378], [10.273, 8.351, 9.555], [6.386, 6.054, 18.143], [9.691, 6.978, 12.608], [3.862, 10.236, 10.541], [8.33, 4.993, 8.081], [7.31, 4.896, 9.345], [1.14, 2.863, 9.033], [3.858, 8.781, 9.698], [8.941, 10.25, 10.718], [0.476, 3.486, 10.377], [10.016, 8.405, 7.969], [2.273, 7.023, 7.198], [2.165, 5.665, 6.3], [6.882, 7.411, 11.424], [5.89, 4.426, 8.664], [10.462, 2.546, 6.377], [2.137, 4.033, 8.369], [7.879, 7.685, 6.155], [4.261, 4.04, 12.006], [8.198, 4.75, 6.464], [9.816, 9.944, 7.468], [5.176, 10.099, 6.826], [4.969, 8.501, 7.048], [7.59, 0.715, 6.359], [7.147, 2.726, 11.519], [7.076, 6.272, 10.24], [8.616, 7.689, 7.592], [4.248, 5.082, 13.303], [0.548, 4.61, 11.593], [10.288, 9.366, 10.811], [2.608, 6.528, 8.723], [7.773, 3.667, 10.312], [9.007, 10.452, 6.143], [0.633, 3.938, 13.072], [4.042, 4.977, 10.65], [7.342, 10.351, 10.323], [0.617, 1.023, 18.151], [3.49, 7.952, 6.603], [1.785, 7.228, 17.172], [10.499, 8.393, 12.124], [1.103, 10.331, 10.883], [6.545, 8.667, 18.155], [8.546, 9.016, 5.391], [9.783, 5.653, 11.671], [6.987, 0.029, 8.743], [0.841, 7.789, 7.247], [8.214, 6.169, 5.621], [1.482, 3.083, 6.016], [8.611, 7.281, 19.059], [9.265, 7.176, 17.528], [6.249, 7.796, 6.31], [5.566, 3.624, 7.265], [2.968, 6.131, 10.278], [3.515, 7.607, 10.752], [2.154, 1.619, 9.345], [2.477, 4.132, 6.784], [10.492, 2.224, 7.96], [7.394, 5.792, 20.954], [6.719, 8.91, 10.764], [2.532, 9.376, 8.84], [3.185, 2.885, 12.246], [5.664, 2.043, 7.578], [4.088, 3.887, 6.637], [4.992, 8.235, 8.637], [2.375, 0.135, 9.897], [6.736, 4.058, 6.217], [1.688, 5.693, 11.152], [9.41, 3.754, 6.034], [3.518, 0.463, 22.595], [8.047, 9.774, 19.029], [2.106, 5.719, 23.08], [2.406, 9.515, 20.96], [7.999, 3.732, 18.526], [8.727, 2.221, 24.56], [8.729, 9.217, 24.561], [1.097, 7.58, 20.211], [0.991, 0.47, 22.795], [6.242, 3.971, 22.795], [0.669, 9.22, 24.607], [4.133, 4.209, 20.622], [10.022, 0.469, 24.187], [8.176, 1.126, 18.258], [4.786, 6.062, 20.287], [2.107, 9.219, 23.08], [2.645, 0.18, 14.826], [8.728, 5.721, 24.562], [0.325, 7.042, 17.829], [8.55, 4.146, 20.472], [6.14, 0.283, 19.525], [9.941, 9.673, 20.006], [7.373, 2.56, 20.91], [7.072, 3.741, 15.359], [3.06, 7.468, 20.315], [6.856, 8.709, 16.084], [8.77, 7.464, 22.603], [3.477, 9.217, 24.553], [8.77, 0.465, 22.604], [0.668, 2.22, 24.608], [9.787, 7.55, 20.687], [5.432, 3.305, 17.765], [6.51, 2.205, 19.1], [6.243, 0.472, 22.795], [3.517, 3.967, 22.597], [0.989, 3.969, 22.792], [4.77, 7.469, 24.182], [0.088, 0.498, 13.856], [7.358, 9.22, 23.088], [2.105, 2.22, 23.08], [2.001, 5.916, 16.254], [5.916, 2.22, 24.608], [4.792, 8.657, 20.338], [2.387, 5.481, 21.003], [7.537, 8.807, 20.813], [4.77, 0.468, 24.18], [10.022, 3.969, 24.186], [9.797, 2.48, 17.835], [4.81, 2.298, 20.408], [0.992, 7.469, 22.794], [6.243, 7.471, 22.797], [4.304, 0.176, 20.476], [4.77, 3.969, 24.181], [5.917, 5.719, 24.609], [2.986, 3.998, 19.079], [6.361, 7.335, 19.857], [8.164, 7.452, 12.421], [7.357, 2.221, 23.087], [3.475, 2.218, 24.55], [3.477, 5.721, 24.552], [0.67, 5.718, 24.607], [10.022, 7.469, 24.186], [10.029, 2.745, 20.035], [1.098, 4.047, 19.954], [3.519, 7.465, 22.595], [8.831, 5.894, 16.648], [1.914, 2.188, 20.898], [8.767, 3.968, 22.604], [7.358, 5.72, 23.089], [5.917, 9.222, 24.608], [1.146, 0.475, 19.943], [4.845, 8.694, 15.751], [10.328, 6.795, 14.078], [0.609, 4.03, 18.022], [9.627, 2.823, 15.888], [1.986, 3.283, 15.436], [4.731, 5.402, 15.994], [0.284, 4.752, 15.226], [4.658, 6.848, 14.303], [7.371, 10.326, 15.216], [1.696, 8.598, 16.299], [2.993, 7.653, 13.84], [6.654, 6.883, 15.147], [1.863, 2.011, 13.722], [3.22, 4.138, 16.901], [6.746, 4.886, 16.709], [10.148, 5.428, 20.569], [5.65, 7.254, 12.463], [5.754, 3.439, 11.917], [3.314, 9.964, 16.669], [3.09, 0.301, 18.918], [1.17, 9.104, 14.177], [8.689, 1.398, 14.421], [8.825, 8.65, 16.992], [8.135, 2.553, 12.754]]}, "structure_after_r2SCAN": {"cell_angstrom": [10.5, 10.5, 30.0], "elements": "O O O Si O O Si O O Si Si Si O O Si Si O Si O Si O Si Si Si O O Si O Si O O O Si Si O O Si O O Si O O Si O O O O O O O O O O Si O Si Si O O Si O O O O O O O O Si O O O O Hf Hf O O O O O O O O Hf Hf O O Hf O O O Hf O O O O Hf Hf O O O O Hf O Hf O O O Hf O Hf Hf O O O O O Hf Hf Hf O O O Hf Hf O O Hf O Hf O O O Hf O Hf O O O O Hf O Hf O O O O O O Eu U O O O O Eu Eu U O O O Eu O Eu Eu O O", "tags": "01101111001111000100001000001101110101111011110100001100111001111000101021211221222121121211111111222211122221221211122112212211122222112112221111111111111111111111111", "positions_angstrom": [[9.99, 1.163, 5.588], [6.759, 1.186, 11.005], [3.219, 7.08, 17.994], [6.334, 0.602, 7.378], [10.276, 8.371, 9.547], [6.553, 5.941, 17.829], [9.69, 6.978, 12.524], [3.868, 10.242, 10.519], [8.33, 4.993, 8.081], [7.31, 4.896, 9.345], [1.147, 2.858, 9.0], [3.856, 8.78, 9.686], [8.927, 10.267, 10.708], [0.462, 3.479, 10.329], [10.016, 8.405, 7.969], [2.273, 7.023, 7.198], [2.165, 5.665, 6.3], [6.888, 7.396, 11.383], [5.89, 4.426, 8.664], [10.462, 2.546, 6.377], [2.137, 4.033, 8.369], [7.879, 7.685, 6.155], [4.245, 3.978, 11.827], [8.198, 4.75, 6.464], [9.816, 9.944, 7.468], [5.176, 10.099, 6.826], [4.969, 8.501, 7.048], [7.59, 0.715, 6.359], [7.153, 2.722, 11.458], [7.109, 6.277, 10.207], [8.616, 7.689, 7.592], [4.069, 4.996, 13.139], [0.54, 4.628, 11.497], [10.284, 9.403, 10.779], [2.608, 6.528, 8.723], [7.786, 3.646, 10.26], [9.007, 10.452, 6.143], [0.646, 3.957, 12.963], [4.064, 4.975, 10.528], [7.324, 10.351, 10.315], [0.833, 0.915, 17.854], [3.49, 7.952, 6.603], [2.102, 7.106, 16.821], [10.492, 8.381, 12.046], [1.109, 10.364, 10.869], [6.792, 8.524, 17.861], [8.546, 9.016, 5.391], [9.775, 5.67, 11.569], [6.987, 0.029, 8.743], [0.841, 7.789, 7.247], [8.214, 6.169, 5.621], [1.482, 3.083, 6.016], [8.917, 7.207, 18.674], [9.49, 7.038, 17.121], [6.249, 7.796, 6.31], [5.566, 3.624, 7.265], [2.985, 6.138, 10.248], [3.524, 7.608, 10.741], [2.155, 1.605, 9.275], [2.477, 4.132, 6.784], [10.492, 2.224, 7.96], [7.597, 5.689, 20.595], [6.706, 8.912, 10.781], [2.524, 9.368, 8.828], [3.189, 2.79, 11.925], [5.664, 2.043, 7.578], [4.088, 3.887, 6.637], [4.992, 8.235, 8.637], [2.388, 0.144, 9.865], [6.736, 4.058, 6.217], [1.704, 5.695, 11.118], [9.41, 3.754, 6.034], [3.694, 0.342, 22.219], [8.249, 9.652, 18.739], [2.281, 5.598, 22.704], [2.591, 9.353, 20.619], [8.184, 3.593, 18.222], [8.902, 2.1, 24.183], [8.904, 9.096, 24.184], [1.286, 7.464, 19.712], [1.166, 0.349, 22.418], [6.417, 3.85, 22.419], [0.844, 9.1, 24.23], [4.382, 4.051, 20.301], [10.198, 0.348, 23.81], [8.411, 0.998, 17.96], [4.992, 5.913, 19.993], [2.282, 9.098, 22.704], [2.727, 0.119, 14.462], [8.903, 5.6, 24.186], [0.566, 6.78, 17.222], [8.749, 4.058, 20.13], [6.372, 0.136, 19.23], [10.143, 9.563, 19.684], [7.582, 2.46, 20.58], [7.212, 3.374, 15.202], [3.241, 7.319, 19.983], [6.983, 8.5, 15.824], [8.945, 7.343, 22.226], [3.652, 9.096, 24.177], [8.946, 0.344, 22.227], [0.844, 2.099, 24.231], [10.021, 7.434, 20.331], [5.601, 3.158, 17.573], [6.744, 2.047, 18.806], [6.418, 0.351, 22.418], [3.692, 3.846, 22.22], [1.164, 3.848, 22.416], [4.945, 7.348, 23.805], [0.021, 0.402, 13.724], [7.534, 9.1, 22.711], [2.28, 2.1, 22.703], [2.442, 5.905, 15.779], [6.092, 2.099, 24.232], [4.968, 8.518, 19.963], [2.578, 5.38, 20.659], [7.726, 8.663, 20.467], [4.945, 0.348, 23.804], [10.198, 3.848, 23.81], [10.011, 2.363, 17.584], [5.037, 2.132, 20.131], [1.167, 7.348, 22.417], [6.419, 7.35, 22.42], [4.527, 0.042, 20.158], [4.945, 3.848, 23.804], [6.092, 5.598, 24.232], [3.176, 3.777, 18.855], [6.528, 7.2, 19.519], [8.162, 7.458, 12.394], [7.532, 2.1, 22.71], [3.65, 2.097, 24.174], [3.652, 5.6, 24.175], [0.845, 5.597, 24.23], [10.198, 7.348, 23.809], [10.218, 2.689, 19.724], [1.304, 3.942, 19.672], [3.694, 7.344, 22.219], [8.958, 5.712, 16.359], [2.064, 2.034, 20.572], [8.943, 3.847, 22.227], [7.533, 5.599, 22.712], [6.092, 9.101, 24.231], [1.371, 0.315, 19.616], [4.948, 8.448, 15.572], [10.364, 6.785, 13.974], [0.846, 3.948, 17.726], [9.8, 2.742, 15.693], [2.086, 3.092, 15.215], [4.971, 5.064, 15.646], [0.412, 4.73, 15.105], [4.633, 6.678, 14.17], [7.227, 10.209, 15.051], [2.008, 8.584, 16.172], [3.104, 7.666, 13.625], [6.713, 6.678, 14.915], [1.805, 1.919, 13.417], [3.364, 3.944, 16.657], [6.906, 4.701, 16.428], [10.344, 5.33, 20.253], [5.654, 7.107, 12.385], [5.775, 3.464, 11.875], [3.601, 10.066, 16.29], [3.311, 0.206, 18.624], [1.151, 9.032, 14.062], [8.605, 1.353, 14.326], [9.032, 8.468, 16.502], [8.204, 2.582, 12.638]]}, "run_times": ["melt and quench of 2 cells with the learned potential PET-MAD, 64 runs (167 atoms): 3,577 to 6,317 s each on 4 vCPUs (AMD EPYC, Intel Xeon).", "r²SCAN relaxation in VASP, 128 runs (167 atoms): 1,064 to 16,756 s each on 16 vCPUs (AMD EPYC, Intel Xeon).", "HSE06 single point in VASP, 4 runs (167 atoms): 1,799 to 2,546 s each on 16 vCPUs (AMD EPYC)."]}